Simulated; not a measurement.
{"formula": "Ca2YAu3", "space_group": "Cmmm", "property": "Bader charges", "method": {"name": "r²SCAN, with Bader's analysis of the density", "program": "our DFT code", "known_error": "In our tests on over 100 crystals, our DFT code's and VASP's mean charges of an element differed by 0.01 e in the median, and by about 0.3 e at most, in perchlorates, where our DFT code's match a calculation with all the electrons."}, "notes": ["A Bader charge is not an oxidation state: in a salt it's usually smaller, and in an alloy it also counts how the atoms share the space.", "Our own script averages the atoms' charges, and gives any maximum of the density on a bond between two like atoms of a non-metal or metalloid to those atoms.", "Electrons between the atoms, as in an electride, count as an atom's unless the density has a maximum there.", "The values leave out spin–orbit coupling."], "structure": {"cell": {"a": 5.075, "b": 15.42, "c": 3.57}, "sites": [["Ca", "4i", 0, 0.3311, 0], ["Y", "2a", 0, 0, 0], ["Au", "2c", 0.5, 0, 0.5], ["Au", "4j", 0, 0.1569, 0.5]], "relaxed_in": "r²SCAN", "starting_structure": "a calculated one from the Alexandria database"}, "values": {"mean_charges_e": {"Ca": 1.39, "Y": 1.73, "Au": -1.5}, "mean_basin_volumes_Å3": {"Ca": 13.8, "Y": 15.4, "Au": 32.2}}, "ground_state": {"method": "r²SCAN", "program": "our DFT code", "energy_above_hull_meV_per_atom": 29, "magnetic_order": "none"}, "run_times": {"this_property": ["Our DFT code, r²SCAN single point with Bader charges (6 atoms, 640 k-points): 22 s on 4 vCPUs (AMD EPYC)."]}}